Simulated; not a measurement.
{"formula": "C12H11N3OS", "space_group": "P-1", "property": "refractive index and optical absorption", "method": {"name": "r²SCAN+rVV10 by independent particles, moved to HSE06's gap, without excitons, local fields, phonons or spin–orbit coupling", "program": "dft", "known_error": "In our tests on three crystals of molecules or rare-gas atoms the refractive index was 6 to 9% too high, partly because their relaxed cells are denser than the measured ones."}, "notes": ["Local fields, which are strong in a molecule or a molecular ion, would lower the index most along its bonds, and can halve the birefringence, though they hardly changed a carbonate's.", "The onsets rest on HSE06's gap, which is too narrow in such crystals, and leave out excitons, which lower a real edge and so take back much of that error, or reverse it. In our two tests, that gap lay 0.3 and 0.4 eV above the measured edge of absorption.", "Coordinates of k are in the reciprocal axes of the conventional cell.", "The remaining notes are on the crystal's structure and ground state.", "In a crystal of molecules, the gap in r²SCAN+rVV10 was typically 35 to 45% narrower than by G₀W₀ in our tests."], "structure": {"cell": {"a": 3.733, "b": 10.534, "c": 14.204, "alpha": 75.49, "beta": 83.19, "gamma": 79.43}, "sites": [["C", "2i", 0.0028, 0.1752, 0.222], ["C", "2i", 0.0114, 0.3329, 0.7449], ["C", "2i", 0.0592, 0.7303, 0.6397], ["C", "2i", 0.1202, 0.7168, 0.7368], ["C", "2i", 0.1227, 0.1486, 0.4108], ["C", "2i", 0.1654, 0.707, 0.1585], ["C", "2i", 0.184, 0.2297, 0.6908], ["C", "2i", 0.2127, 0.6281, 0.5834], ["C", "2i", 0.2191, 0.8323, 0.1061], ["C", "2i", 0.2425, 0.0481, 0.3619], ["C", "2i", 0.3954, 0.8329, 0.0124], ["C", "2i", 0.4764, 0.7085, -0.0055], ["H", "2i", 0.0491, 0.8184, 0.8529], ["H", "2i", 0.0852, 0.2546, 0.6179], ["H", "2i", 0.1267, 0.1315, 0.7284], ["H", "2i", 0.1388, 0.9198, 0.1354], ["H", "2i", 0.1699, 0.1342, 0.4868], ["H", "2i", 0.2657, 0.6255, 0.7786], ["H", "2i", 0.325, 0.4333, 0.5823], ["H", "2i", 0.3869, 0.953, 0.3995], ["H", "2i", 0.3873, 0.3201, 0.0701], ["H", "2i", 0.4801, 0.2255, 0.6816], ["H", "2i", 0.4603, 0.921, 0.9597], ["O", "2i", 0.3635, 0.6631, 0.5006], ["N", "2i", 0.0115, 0.4592, 0.7117], ["N", "2i", 0.185, 0.0597, 0.2689], ["N", "2i", 0.1894, 0.4988, 0.6227], ["S", "2i", 0.3358, 0.5906, 0.0909]], "relaxed_in": "r²SCAN+rVV10", "starting_structure": "a measured one from the Crystallography Open Database"}, "values": {"refractive_index_at_long_wavelengths": 1.91, "electronic_permittivity": 3.63, "refractive_index_at_589_nm": 2.0, "refractive_index_at_589_nm_by_polarisation": {"at 17° from a": 1.63, "at 37° from b": 1.98, "at 51° from c": 2.33}, "birefringence_at_long_wavelengths": 0.54, "birefringence_at_589_nm": 0.699, "abbe_number": 10, "onset_of_direct_absorption_at_1_per_μm_eV": 3.25, "onset_above_band_gap_eV": 0.05, "onset_of_direct_absorption_at_10_per_μm_eV": 3.32, "direct_absorption_at_589_nm_per_μm": 0, "efficiency_of_an_ideal_solar_cell_0.5_μm_thick_by_direct_absorption_percent": 2.6}, "ground_state": {"method": "r²SCAN+rVV10", "program": "dft", "energy_above_hull_meV_per_atom": 255, "magnetic_order": "none"}, "notes_on_the_results": {"notes": ["Every transition is moved up by 0.77 eV, which makes the least direct gap 3.21 eV, as in HSE06. That is also its band gap, to within 0.02 eV.", "The transition across r²SCAN+rVV10's least direct gap, at the zone-boundary point k = (0.5, 0, 0.5), is forbidden or nearly so: its Kane energy 2|p|²/m is under 0.01 eV. The first transition at that point whose mean Kane energy is 1 eV or more lies 2.00 eV higher.", "Some polarisation reaches 1 per μm at 3.22 eV, and at 4.62 eV all of them do, a spread of 1.40 eV. The first polarisation lies at 44° from c and the last at 27° from a, 76° apart.", "Up to 10 eV, the mean ε₂, smoothed by 0.1 eV, has 6 peaks, of which the lowest in energy and the most prominent are 4.7 at 3.7 eV, 3.7 at 6.2 eV, 2.1 at 7.2 eV and 1.6 at 8.9 eV.", "The remaining notes are on the crystal's structure and ground state.", "Its volume ends 7% smaller than in the measured structure from which it began. The calculation leaves out thermal and zero-point expansion."]}, "run_times": {"this_property": ["HSE06 single point with band energies (56 atoms, 24 k-points, bands at 4 k-points): 28 s on 32 vCPUs (AMD EPYC).", "r²SCAN+rVV10 single point with independent-particle optics (56 atoms, 42 k-points, 218 bands, k·p interpolation between the k-points): 63 s on 16 vCPUs (Intel Xeon).", "r²SCAN+rVV10 single point with independent-particle optics (56 atoms, 42 k-points, 1 k-point for the optics, 72 empty bands): 29 s on 16 vCPUs (AMD EPYC).", "Together these used 39 vCPU-minutes."]}}